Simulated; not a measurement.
{"formula": "Li6Sr3Ta2O11", "space_group": "Pmma", "property": "refractive index and optical absorption", "method": {"name": "r²SCAN by independent particles, moved to HSE06's gap, without excitons, local fields, phonons or spin–orbit coupling", "program": "dft", "known_error": "In our tests on 54 crystals with direct gaps over 1.2 eV, it missed the refractive index measured below the gap by 3% on average, while Abbe numbers were about a quarter too high, and absorption near the edge was often only half the measured."}, "notes": ["The onsets share the error of HSE06's gap. In our tests on 35 oxides of early transition metals to which it gave over 4 eV, HSE06's gap was always wider than the measured one, mostly an edge of absorption, by 1.0 eV on average.", "The remaining notes are on the crystal's structure and ground state.", "In a wide-gap oxide of Ti, V, Nb, Ta, Mo or W, the gap in r²SCAN is typically 0 to 15% below the measured edge of absorption, by our tests."], "values": {"refractive_index_at_long_wavelengths": 1.85, "electronic_permittivity": 3.43, "refractive_index_at_589_nm": 1.88, "refractive_index_at_589_nm_by_polarisation": {"along a": 1.88, "along b": 1.87, "along c": 1.89}, "birefringence_at_long_wavelengths": 0.025, "birefringence_at_589_nm": 0.027, "abbe_number": 44, "onset_of_direct_absorption_at_1_per_μm_eV": 6.2, "onset_above_band_gap_eV": 0.4, "onset_of_direct_absorption_at_10_per_μm_eV": 6.48, "direct_absorption_at_589_nm_per_μm": 0, "efficiency_of_an_ideal_solar_cell_0.5_μm_thick_by_direct_absorption_percent": 0.0}, "structure": {"cell": {"a": 10.566, "b": 8.329, "c": 5.816}, "sites": [["Li", "4g", 0, 0.3561, 0], ["Li", "4k", 0.25, 0.1457, 0.15], ["Li", "4k", 0.25, 0.315, 0.7813], ["Sr", "2e", 0.25, 0, 0.6166], ["Sr", "4h", 0, 0.2633, 0.5], ["Ta", "2a", 0, 0, 0], ["Ta", "2f", 0.25, 0.5, 0.2616], ["O", "2f", 0.25, 0.5, 0.9414], ["O", "4i", 0.1071, 0, 0.2813], ["O", "4j", 0.061, 0.5, 0.2511], ["O", "4k", 0.25, 0.3014, 0.4297], ["O", "8l", 0.1105, 0.1739, 0.8684]], "relaxed_in": "r²SCAN", "starting_structure": "a measured one from the Crystallography Open Database"}, "ground_state": {"method": "r²SCAN", "program": "dft", "energy_above_hull_meV_per_atom": 0, "magnetic_order": "none"}, "notes_on_the_results": {"notes": ["Every transition is moved up by 1.09 eV, which makes the least direct gap 5.95 eV, as in HSE06. The band gap in HSE06 is 5.81 eV, and without phonons nothing is absorbed between the two.", "The transition across r²SCAN's least direct gap, at Γ, is weak: its Kane energy 2|p|²/m is 0.18 eV, as a mean over polarisations (0.54 along a, 0.00 along b and 0.00 along c). The first transition at that point whose mean Kane energy is 1 eV or more lies 0.96 eV higher.", "Some polarisation reaches 1 per μm at 6.00 eV, and at 6.25 eV all of them do, a spread of 0.25 eV. By axis, it is first reached at 6.00 eV along a, 6.25 eV along b and 6.20 eV along c. In between, the strongest absorption falls back to 1.3 per μm, at 6.21 eV.", "Up to 13 eV, the mean ε₂, smoothed by 0.1 eV, has peaks of 5.2 at 7.3 eV, 4.7 at 10.7 eV and 4.0 at 11.9 eV."]}, "run_times": {"this_property": ["HSE06 single point with band energies (44 atoms, 18 k-points, bands at 6 k-points): 46 s on 16 vCPUs (AMD EPYC).", "r²SCAN single point with independent-particle optics (44 atoms, 36 k-points, 18-point k-mesh for the optics, 307 bands, k·p interpolation between the k-points): 2.7 min on 4 vCPUs (AMD EPYC).", "r²SCAN single point with independent-particle optics (44 atoms, 36 k-points, 1 k-point for the optics, 127 empty bands): 23 s on 16 vCPUs (AMD EPYC).", "Together these used 29 vCPU-minutes."]}}